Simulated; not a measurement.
{"molecule": "Co(allyl)(CO)", "what": "The cross section and rate for the ionisation of (allyl)(carbonyl)cobalt by electrons, with its polarisability, in the gas", "formula": "C4H5CoO", "ligands": {"allyl": "allyl", "CO": "carbonyl"}, "about": "Each species is calculated as one molecule in vacuum, in its lowest form found. Molecules are chosen to fill series, and some have never been made.", "series": ["The ions of M(allyl)(CO), in the gas", "The ions of Co(CO)X, in the gas", "The ions of Co(allyl)(CO)ₙ, in the gas"], "method": {"structure": "The lowest form found of the neutral, a triplet, from starts that the learned potential OrbMol-v2 proposed. It was relaxed in ωB97X-D3(BJ), in PySCF.", "cross_section": "The binary-encounter-Bethe (BEB) model of Kim and Rudd (Phys. Rev. A 50, 3954), a formula with no fitted constant, on the binding and kinetic energies of Hartree–Fock orbitals from PySCF 2.15.1. Those are in def2-TZVP. The level with the largest share (90%) of the orbital that ωB97X-D3(BJ)'s ion lacks is moved to ωB97M-V's vertical ionisation energy, as is any that lies above that, and the others keep Hartree–Fock's energies, which are often too deep. The rates depend strongly on those levels, so they're rougher than the peak. It's the total over all the ions that a collision gives, but leaves out excitation followed by autoionisation. Orbitals of like energies are listed together. Atoms beyond Ne have that basis uncontracted, and SBKJC core potentials, after Huo and Kim (Chem. Phys. Lett. 319, 576). Ionisation from those cores is left out.", "on_G₀W₀'s_levels": "The same sum, on ωB97X-D3(BJ)'s orbitals in that basis, with their binding energies from PySCF's G₀W₀ (density-fitted, by analytic continuation), and with no level moved. Each estimates a band of the photoelectron spectrum, without spin–orbit coupling, though beyond about 20 eV a real band often breaks up into satellites. Levels that DFT puts deeper than 40 eV only keep DFT's energies, and are marked so. A level's make-up is Löwdin's, in the free atoms' orbitals. Each spin has levels of its own, which only roughly stand for the ion's multiplets.", "dipole_and_polarisability": "ωB97M-V without its VV10 term, in PySCF, with all electrons in x2c-TZVPPall and diffuse functions. The polarisability is the electronic part alone, from the dipole in small static fields."}, "checks_against_measurements": ["On 1 measured peak cross section of a transition metal's compound, BEB on Hartree–Fock's levels is off by 0.30 Å² (2.0%), but that is too few to judge. BEB on G₀W₀'s levels is off by 9.7%.", "The rates, and the cross sections away from the peak, aren't checked.", "On 23 measured first photoelectron bands of transition metals' compounds (mostly closed shells), G₀W₀ is off by a mean of 0.25 eV (2.6%) and at most 0.7 eV, which passes the limit of 5% that was set beforehand. Their deeper levels aren't checked.", "On 16 measured polarisabilities (of hydrides, halides, three metallocenes and OsO4), ωB97M-V is off by a mean of 0.31 Å³ (3.6%), which passes the limit of 6% that was set beforehand, as do its trends. It had no case like this one, so this counts as unchecked."], "doubts": ["Some of these results are doubtful; see the notes after them."], "vertical_ionisation_energy_eV": {"ωB97M-V": 6.99, "PBE0-D3(BJ)": 7.08, "r²SCAN-D4": 7.15, "B2GP-PLYP-D3(BJ)": 7.22, "CCSD(T)": 7.08}, "Hartree–Fock_orbitals_[binding_eV,kinetic_eV,electrons]": [[7.2, 49.2, 1], [8.1, 34.4, 1, "moved to the ionisation energy"], [9.1, 34.6, 1], [12.9, 34.1, 2], [13.9, 129.4, 1], [14.5, 48.3, 2], [14.5, 61.5, 1], [14.6, 114.5, 1], [14.9, 40.4, 1], [15.0, 45.9, 1], [15.2, 58.5, 1], [15.2, 124.0, 1], [15.9, 79.0, 1], [16.5, 32.8, 1], [16.5, 37.9, 1], [17.3, 62.3, 1], [17.3, 109.4, 1], [17.6, 55.5, 1], [18.2, 204.9, 1], [18.6, 44.0, 1], [19.1, 104.3, 1], [19.2, 145.5, 1], [19.5, 187.6, 1], [19.6, 218.9, 1], [20.8, 127.7, 1], [21.3, 40.8, 1], [21.3, 53.7, 2], [25.5, 38.1, 1], [25.5, 42.1, 1], [30.2, 40.0, 2], [39.2, 77.5, 2], [77.6, 113.9, 3], [87.2, 116.3, 3], [121.6, 60.1, 1], [129.7, 61.0, 1], [306.3, 435.9, 8], [560.1, 794.4, 2]], "BEB_cross_section_Å²": {"8 eV": 0.235, "10 eV": 0.821, "12 eV": 1.42, "15 eV": 2.33, "20 eV": 4.52, "30 eV": 8.18, "50 eV": 11.6, "70 eV": 12.5, "100 eV": 12.5, "200 eV": 10.6, "500 eV": 6.59, "1000 eV": 4.12}, "its_peak": {"eV": 84, "Å²": 12.7}, "BEB_rate_coefficient_for_Maxwellian_electrons_m³_per_s": {"kT = 2 eV": {"with_the_methods'_highest_and_lowest_ionisation_energies": [8e-16]}, "kT = 3 eV": {"with_the_methods'_highest_and_lowest_ionisation_energies": [4.1e-15]}, "kT = 5 eV": {"with_the_methods'_highest_and_lowest_ionisation_energies": [1.9e-14]}, "kT = 10 eV": {"with_the_methods'_highest_and_lowest_ionisation_energies": [8.7e-14]}}, "on_G₀W₀'s_levels": {"G₀W₀_levels_[binding_eV,kinetic_eV,electrons,make-up]": [[7.0, 52.1, 1, "75% C 2p"], [8.0, 64.8, 1, "70% C 2p, 23% Co 3d"], [8.2, 152.8, 1, "74% Co 3d"], [8.2, 189.0, 2, "91% Co 3d"], [9.4, 187.7, 2, "86% Co 3d"], [9.6, 192.6, 1, "89% Co 3d"], [9.9, 137.9, 1, "58% Co 3d, 29% C 2p"], [10.3, 181.9, 1, "81% Co 3d"], [11.5, 31.6, 1, "79% C 2p"], [11.6, 57.5, 1, "63% C 2p"], [13.1, 33.3, 2, "64% C 2p, 31% H 1s"], [13.1, 41.4, 1, "59% C 2p, 28% H 1s"], [13.1, 49.6, 1, "58% C 2p, 27% H 1s"], [14.6, 33.2, 2, "69% C 2p, 24% H 1s"], [15.7, 51.2, 2, "36% C 2p, 30% O 2p"], [16.0, 55.8, 4, "60% O 2p, 30% C 2p"], [16.2, 34.0, 1, "58% C 2p, 23% H 1s"], [16.2, 44.1, 1, "50% C 2p, 20% H 1s"], [18.5, 33.9, 2, "36% C 2p, 33% H 1s"], [19.1, 68.8, 2, "48% O 2p, 23% C 2s"], [21.5, 39.3, 2, "48% C 2s, 25% C 2p"], [25.1, 40.4, 2, "66% C 2s"], [35.0, 79.0, 2, "58% O 2s"], [66.8, 113.6, 3, "100% Co 3p", "DFT's"], [69.5, 114.7, 3, "99% Co 3p", "DFT's"], [104.9, 59.9, 1, "98% Co 3s", "DFT's"], [107.4, 60.2, 1, "98% Co 3s", "DFT's"], [280.3, 435.4, 8, "99% C 1s", "DFT's"], [525.4, 793.7, 2, "100% O 1s", "DFT's"]], "BEB_cross_section_Å²": {"8 eV": 0.111, "10 eV": 0.653, "12 eV": 1.38, "15 eV": 2.77, "20 eV": 5.67, "30 eV": 10.2, "50 eV": 14.2, "70 eV": 15.3, "100 eV": 15.3, "200 eV": 13.0, "500 eV": 8.19, "1000 eV": 5.14}, "its_peak": {"eV": 85, "Å²": 15.5}, "BEB_rate_coefficient_for_Maxwellian_electrons_m³_per_s": {"kT = 2 eV": 7.9e-16, "kT = 3 eV": 4.5e-15, "kT = 5 eV": 2.3e-14, "kT = 10 eV": 1.1e-13}, "agreement": "Its first level, at 7.00 eV, is within 1% of ωB97M-V's vertical ionisation energy. Its peak is 22% above that on Hartree–Fock's levels, and its rate at kT = 3 eV is 5% above theirs."}, "in_ωB97M-V": {"dipole_moment_D": 0.43, "mean_polarisability_Å³": 12.8}, "atoms_in_ωB97X-D3(BJ)_Å": "Co 0.000 0.000 0.000; C -1.837 -0.052 -1.191; C -0.803 -0.837 -1.697; C -0.120 -1.836 -0.952; H -2.232 0.769 -1.774; H -2.487 -0.441 -0.409; H -0.326 -0.492 -2.614; H 0.701 -2.363 -1.422; H -0.687 -2.422 -0.228; C -0.026 1.508 0.996; O -0.105 2.476 1.589", "notes_on_the_results": {"doubts": ["Hartree–Fock's electronic state is only partly like DFT's, so the sum on its levels is rougher than usual.", "In ωB97M-V, Co(allyl)(CO)⁺ at the neutral's structure is a mixture of spins (⟨S²⟩ is 1.19, against 0.75 for a pure doublet), and no energy is corrected for that."]}, "run_times": ["ωB97X-D3(BJ) relaxations of a neutral species, with its vibrations, and its single points in four functionals and with spin–orbit coupling, and its ions at that structure, its Hartree–Fock orbitals and its dipole in small fields, in PySCF (11 atoms): 1,344 s on 8 vCPUs (AMD EPYC).", "ωB97X-D3(BJ) single points of a neutral and its cation, with the neutral's Hartree–Fock orbitals and G0W0 levels, in PySCF (11 atoms): 254 s on 4 vCPUs (AMD EPYC)."]}